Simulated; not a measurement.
{"formula": "PdAu14As", "space_group": "Amm2", "property": "orbital make-up of the electronic states", "method": {"name": "r²SCAN, with Löwdin's projections of the states", "program": "our DFT code", "known_error": "In our tests on 61 crystals, our DFT code and VASP agreed within 0.05 eV on a centre and 1 point on a share nine times in ten, but another choice of orbitals often changes a share by 10 to 60% of itself, and typically moves a centre by 0.1 eV, or by 0.3 for an early metal's d and 0.7 for a metal's p."}, "notes": ["Our DFT code projects the states on free atoms' orbitals, made orthogonal by Löwdin's method, and our own script averages over energy, so counts and shares are approximate.", "A shell's centre is the mean energy of the middle 80% of its filled states, over all its element's atoms, and its marks are the means around their 10% and 90% points. Its count includes its share of the bonds, so a formally empty shell has one too.", "Energies are from the Fermi level, and states are counted down to −12 eV, or −17 for As 4s and As 4p. A shell may have gaps between its marks, so its centre is a mean and needn't be a level. Weight in a distant band can pull a mark far out, and the centre too.", "Densities of states are of both spins, and are converged to about 5%, except beside narrow peaks and in dips. Those at the Fermi level are averaged over about 0.1 eV, so beside a steep edge they take in its tail.", "These states are calculated without spin–orbit coupling, which would split Au 5d."], "caution": "Some of these results are doubtful; see the notes after them.", "structure": {"cell": {"a": 9.607, "b": 5.719, "c": 10.162}, "sites": [["Pd", "2a", 0, 0, 0], ["Au", "2b", 0.5, 0, 0.1686], ["Au", "2b", 0.5, 0, 0.6698], ["Au", "4c", 0.2453, 0, 0.8358], ["Au", "4c", 0.2505, 0, 0.3346], ["Au", "4d", 0, 0.248, 0.2503], ["Au", "4e", 0.5, 0.2498, 0.919], ["Au", "8f", 0.2482, 0.249, 0.0845], ["As", "2a", 0, 0, 0.5024]], "relaxed_in": "r²SCAN", "starting_structure": "a calculated one from the Alexandria database"}, "values": {"filled_shells": {"Pd 4d": {"electrons_per_atom": 9.4, "centre_eV": -2.25, "lower_mark_eV": -4.8, "upper_mark_eV": -1.0}, "Au 5d": {"electrons_per_atom": 9.7, "centre_eV": -4.26, "lower_mark_eV": -6.3, "upper_mark_eV": -2.2}, "As 4s": {"electrons_per_atom": 1.9, "centre_eV": -10.86, "lower_mark_eV": -12.3, "upper_mark_eV": -2.6}, "As 4p": {"electrons_per_atom": 3.5, "centre_eV": -4.17, "lower_mark_eV": -7.2, "upper_mark_eV": -0.5}}, "states_at_the_fermi_level_per_eV_per_atom": 0.35, "mean_states_per_eV_per_atom_in_ranges_from_the_fermi_level": {"−1.5 to 0 eV": 0.41, "−0.3 to 0 eV": 0.34, "0 to 0.3 eV": 0.33, "0 to 1.5 eV": 0.29}, "shares_at_the_fermi_level_percent": {"Au 5d": 25, "As 4p": 14, "Pd 4d": 8, "As 4s": 1, "the rest": 51}, "states_at_the_fermi_level_per_eV_per_atom_of_its_element": {"Pd 4d": 0.45, "Au 5d": 0.1, "As 4s": 0.072, "As 4p": 0.78}}, "ground_state": {"method": "r²SCAN", "program": "our DFT code", "energy_above_hull_meV_per_atom": 74, "magnetic_order": "none"}, "notes_on_the_results": {"notes": ["Within 1.5 eV of the Fermi level the density of states, per eV and atom and averaged over about 0.1 eV, is highest (0.90) at the lower end of that range. Within 1.5 eV of the Fermi level it is lowest (0.25) at +0.35 eV.", "The rest of the states lies in shells that aren't named, such as most elements' outer s, or in no orbital, as between the atoms. At the Fermi level it is so large that the named shells are a poor description. Most metals' empty p shells aren't projected on, so their neighbours' counts and shares take in part of that weight."]}, "run_times": {"this_property": ["Our DFT code, r²SCAN single point with density of states (16 atoms, 196 k-points, 1,183-point k-mesh for the density of states): 3.4 min on 16 vCPUs (Intel Xeon)."]}}